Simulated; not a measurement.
{"formula": "SrBi2Ta2O9", "space_group": "Aea2", "property": "point defect", "of": {"defect": "O vacancy", "site": ["O", "4a", 0, 0, 0.4866]}, "method": {"name": "HSE06 supercell at one k-point, with the atoms held where r²SCAN left them after a search in PBEsol, and corrected for its size", "program": "VASP 6.6.1, with our DFT code for the band gap and the permittivities, and pydefect 0.10.1 for the correction", "known_error": "Seven anion vacancies' levels were 0.5 eV from measured ones on average."}, "caution": "Some of these results are doubtful; see the notes after them.", "values": {"stable_charges": null, "transition_levels": null}, "structure": {"cell": {"a": 5.554, "b": 25.159, "c": 5.585}, "sites": [["Sr", "4a", 0, 0, 0], ["Bi", "8b", 0.0064, 0.2003, 0.1081], ["Ta", "8b", 0.0004, 0.0833, 0.5016], ["O", "4a", 0, 0, 0.4866], ["O", "8b", 0.0113, 0.158, 0.477], ["O", "8b", 0.2385, 0.424, 0.7305], ["O", "8b", 0.2406, 0.0744, 0.7507], ["O", "8b", 0.2455, 0.2501, 0.8035]], "relaxed_in": "r²SCAN", "starting_structure": "a calculated one from the Alexandria database"}, "ground_state": {"method": "r²SCAN", "program": "our DFT code", "energy_above_hull_meV_per_atom": 5, "magnetic_order": "none"}, "notes_on_the_results": {"notes": ["By its imaginary polar vibration the perfect crystal would distort at 0 K, and these numbers are for the undistorted form.", "Charges from +2 to 0 were calculated, in a supercell of 112 atoms whose images lie 11.2 Å apart. There, at one mean-value k-point, away from Γ, VASP relaxed eight defect structures with PBEsol, and then, with r²SCAN, the best at each charge that the defect held. A relaxation stops, often at its first step in the second functional, once it is predicted to gain under 4 meV more in the first or 8 meV in the second, and that gain is counted. One that runs out of steps may have up to 50 meV left. The size correction (after Kumagai and Oba) uses a static permittivity taken as 43 to 94 by axis. In our DFT code's perturbation theory with r²SCAN a polar vibration is imaginary, at 49i cm⁻¹, so the crystal has no static permittivity of its own, and that vibration is taken as real and very soft. Of two sites it is on the one that is lowest at a charge of +2, by 0.24 eV in PBEsol. Its other charges were started only there, and on another site its levels may differ. Of the five sites that O has, only three were calculated.", "VASP then ran HSE06 on two of the defect's structures and on the perfect cell, with the atoms held. Those are the states that were stable in r²SCAN or might become so, and the hybrid hasn't tested any other charge. The valence-band top is the perfect cell's highest level, moved by r²SCAN's step from its k-point to the true top, and the gap of 3.7 eV is HSE06's by our DFT code. These values leave out spin–orbit coupling, which narrows the ground state's gap by 0.02 eV.", "Its levels in HSE06 aren't settled, since not every run finished soundly.", "Counting from the valence-band top, the study from r²SCAN's energies, in the same gap, has (+2/+1) shallow, under 0.01 eV from the conduction-band bottom by a hydrogen-like model; (+1/0) shallow, under 0.01 eV from the conduction-band bottom by a hydrogen-like model.", "These further numbers aren't settled. HSE06 has only a state at a charge of +2, and so no level.", "The remaining notes are on the crystal's structure and ground state.", "The crystal lies 5 meV per atom above another structure of this formula, a measured one (COD 1525918) in space group Cmc2_1.", "Without spin–orbit coupling, a wide gap in r²SCAN of an oxide of Bi is typically within about 10% of the measured edge of absorption."]}, "run_times": {"this_property": ["Our DFT code, r²SCAN single point (28 atoms, 32 k-points): 18 s on 4 vCPUs (AMD EPYC).", "Our DFT code, r²SCAN single point (28 atoms, 100 k-points): 15 s on 16 vCPUs (AMD EPYC).", "Our DFT code, HSE06 single point with band energies (28 atoms, 32 k-points, bands at 1 k-point): 52 min on 16 vCPUs (AMD EPYC).", "Our DFT code, r²SCAN single point with band energies (28 atoms, 60 k-points, bands at 4 k-points): 37 s on 4 vCPUs (AMD EPYC).", "Our DFT code, r²SCAN DFPT Γ-point phonons, permittivity and Born charges with their ground state (28 atoms, 48 k-points, further k-points of its own for the field's response): 2.6 min on 16 vCPUs (AMD EPYC).", "pydefect, finite-size charge corrections, 8 runs: 2 to 4 s each on 4 vCPUs (AMD EPYC), summing to 23 s.", "Its runs, timed or not, include those on the perfect crystal, and the semilocal search for the defect's structures."]}}